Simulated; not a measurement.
{"series": "Ions by the loss of Br from SnClₙBr2, in the gas", "what_changes": "the number of Cl ligands, n", "about": "These values are gathered from the members' own records, and the series may have further members that aren't given here. A pair of members is compared in the methods that have both. The methods disagree on it if two put it in opposite orders, each by more than any stated margin, and it's otherwise too close to tell if one is within that margin. Signs are counted likewise. A percentage is null where the mean size is within the margin. Agreement between methods doesn't show that they're right.", "quantities": [{"quantity": "the threshold at 0 K of dissociative attachment, with the electron on what is lost, in eV", "methods_and_checks": ["A threshold is the least energy that an electron has to bring for the parts at rest, with no barrier or resonance calculated, and a negative one means that the step gives out energy. Single points in PySCF, in a triple-zeta basis with diffuse functions (quadruple zeta for CCSD(T)), on ωB97X-D3(BJ) structures, with a shared spin–orbit shift and, unless the value is vertical, zero-point energy. A member may never have been made. Each ion has the lowest form that any start reached. Other isomers weren't searched for, and may lie lower. Thresholds of attachment aren't checked against measurements."], "members": [{"member": "e⁻ + SnBr2 → SnBr + Br⁻", "ωB97M-V": 0.01, "PBE0-D3(BJ)": 0.1, "r²SCAN-D4": 0.09, "B2GP-PLYP-D3(BJ)": 0.13, "CCSD(T)": 0.03}, {"member": "e⁻ + SnClBr2 → SnClBr + Br⁻", "ωB97M-V": -1.91, "PBE0-D3(BJ)": -1.77, "r²SCAN-D4": -1.74, "B2GP-PLYP-D3(BJ)": -1.9, "CCSD(T)": -1.95}, {"member": "e⁻ + SnCl2Br2 → SnCl2Br + Br⁻", "ωB97M-V": -0.3, "PBE0-D3(BJ)": -0.31, "r²SCAN-D4": -0.39, "B2GP-PLYP-D3(BJ)": -0.26, "CCSD(T)": -0.24}], "agreement": {"margin": 0.05, "all methods": {"on_each_member's_sign": {"agree": 2, "disagree": 0, "too_close_to_tell": 1}, "on_each_pair's_order": {"agree": 3, "disagree": 0}}, "PBE0-D3(BJ) against ωB97M-V": {"on_each_member's_sign": {"agree": 2, "disagree": 0, "too_close_to_tell": 1}, "on_each_pair's_order": {"agree": 3, "disagree": 0}, "mean_difference": 0.0733, "mean_absolute_difference_as_percent_of_the_mean_size": 10.8, "mean_absolute_difference_in_changes_between_members_as_percent_of_their_mean_size": 7.8}, "r²SCAN-D4 against ωB97M-V": {"on_each_member's_sign": {"agree": 2, "disagree": 0, "too_close_to_tell": 1}, "on_each_pair's_order": {"agree": 3, "disagree": 0}, "mean_difference": 0.0533, "mean_absolute_difference_as_percent_of_the_mean_size": 15.3, "mean_absolute_difference_in_changes_between_members_as_percent_of_their_mean_size": 13.5}, "B2GP-PLYP-D3(BJ) against ωB97M-V": {"on_each_member's_sign": {"agree": 2, "disagree": 0, "too_close_to_tell": 1}, "on_each_pair's_order": {"agree": 3, "disagree": 0}, "mean_difference": 0.0567, "mean_absolute_difference_as_percent_of_the_mean_size": 7.7, "mean_absolute_difference_in_changes_between_members_as_percent_of_their_mean_size": 5.7}, "CCSD(T) against ωB97M-V": {"on_each_member's_sign": {"agree": 2, "disagree": 0, "too_close_to_tell": 1}, "on_each_pair's_order": {"agree": 3, "disagree": 0}, "mean_difference": 0.0133, "mean_absolute_difference_as_percent_of_the_mean_size": 5.4, "mean_absolute_difference_in_changes_between_members_as_percent_of_their_mean_size": 5.2}}}, {"quantity": "the threshold at 0 K of dissociative ionisation, in eV", "methods_and_checks": ["A threshold is the least energy that an electron has to bring for the parts at rest, with no barrier or resonance calculated, and a negative one means that the step gives out energy. Single points in PySCF, in a triple-zeta basis with diffuse functions (quadruple zeta for CCSD(T)), on ωB97X-D3(BJ) structures, with a shared spin–orbit shift and, unless the value is vertical, zero-point energy. A member may never have been made. Each ion has the lowest form that any start reached. Other isomers weren't searched for, and may lie lower. The check that follows covers only the members that are marked as within it. On 16 measured thresholds of dissociative ionisation (of halomethanes, three hydrides and three carbonyls), ωB97M-V is off by a mean of 0.25 eV (2.1%), which passes the limit of 3% that was set beforehand, as do its trends."], "members": [{"member": "e⁻ + SnBr2 → SnBr⁺ + Br + 2 e⁻", "ωB97M-V": 10.34, "PBE0-D3(BJ)": 10.48, "r²SCAN-D4": 10.58, "B2GP-PLYP-D3(BJ)": 10.41, "CCSD(T)": 10.39}, {"member": "e⁻ + SnClBr2 → SnClBr⁺ + Br + 2 e⁻", "ωB97M-V": 11.02, "PBE0-D3(BJ)": 11.09, "r²SCAN-D4": 11.17, "B2GP-PLYP-D3(BJ)": 11.05, "CCSD(T)": 11.06}, {"member": "e⁻ + SnCl2Br2 → SnCl2Br⁺ + Br + 2 e⁻", "ωB97M-V": 11.45, "PBE0-D3(BJ)": 11.49, "r²SCAN-D4": 11.56, "B2GP-PLYP-D3(BJ)": 11.49, "CCSD(T)": 11.51}], "agreement": {"margin": 0.05, "all methods": {"on_each_member's_sign": {"agree": 3, "disagree": 0}, "on_each_pair's_order": {"agree": 3, "disagree": 0}}, "PBE0-D3(BJ) against ωB97M-V": {"on_each_member's_sign": {"agree": 3, "disagree": 0}, "on_each_pair's_order": {"agree": 3, "disagree": 0}, "mean_difference": 0.0833, "mean_absolute_difference_as_percent_of_the_mean_size": 0.8, "mean_absolute_difference_in_changes_between_members_as_percent_of_their_mean_size": 9.0}, "r²SCAN-D4 against ωB97M-V": {"on_each_member's_sign": {"agree": 3, "disagree": 0}, "on_each_pair's_order": {"agree": 3, "disagree": 0}, "mean_difference": 0.167, "mean_absolute_difference_as_percent_of_the_mean_size": 1.5, "mean_absolute_difference_in_changes_between_members_as_percent_of_their_mean_size": 11.7}, "B2GP-PLYP-D3(BJ) against ωB97M-V": {"on_each_member's_sign": {"agree": 3, "disagree": 0}, "on_each_pair's_order": {"agree": 3, "disagree": 0}, "mean_difference": 0.0467, "mean_absolute_difference_as_percent_of_the_mean_size": 0.4, "mean_absolute_difference_in_changes_between_members_as_percent_of_their_mean_size": 3.6}, "CCSD(T) against ωB97M-V": {"on_each_member's_sign": {"agree": 3, "disagree": 0}, "on_each_pair's_order": {"agree": 3, "disagree": 0}, "mean_difference": 0.05, "mean_absolute_difference_as_percent_of_the_mean_size": 0.5, "mean_absolute_difference_in_changes_between_members_as_percent_of_their_mean_size": 1.8}}}, {"quantity": "the threshold at 0 K of dissociative attachment, with the electron on what remains, in eV", "methods_and_checks": ["A threshold is the least energy that an electron has to bring for the parts at rest, with no barrier or resonance calculated, and a negative one means that the step gives out energy. Single points in PySCF, in a triple-zeta basis with diffuse functions (quadruple zeta for CCSD(T)), on ωB97X-D3(BJ) structures, with a shared spin–orbit shift and, unless the value is vertical, zero-point energy. A member may never have been made. Each ion has the lowest form that any start reached. Other isomers weren't searched for, and may lie lower. Thresholds of attachment aren't checked against measurements."], "members": [{"member": "e⁻ + SnBr2 → SnBr⁻ + Br", "ωB97M-V": 1.87, "PBE0-D3(BJ)": 1.93, "r²SCAN-D4": 1.92, "B2GP-PLYP-D3(BJ)": 2.0, "CCSD(T)": 1.86}, {"member": "e⁻ + SnClBr2 → SnClBr⁻ + Br", "ωB97M-V": -0.34, "PBE0-D3(BJ)": -0.18, "r²SCAN-D4": -0.12, "B2GP-PLYP-D3(BJ)": -0.29, "CCSD(T)": -0.34}, {"member": "e⁻ + SnCl2Br2 → SnCl2Br⁻ + Br", "ωB97M-V": -1.13, "PBE0-D3(BJ)": -1.01, "r²SCAN-D4": -1.01, "B2GP-PLYP-D3(BJ)": -1.12, "CCSD(T)": -1.08}], "agreement": {"margin": 0.05, "all methods": {"on_each_member's_sign": {"agree": 3, "disagree": 0}, "on_each_pair's_order": {"agree": 3, "disagree": 0}}, "PBE0-D3(BJ) against ωB97M-V": {"on_each_member's_sign": {"agree": 3, "disagree": 0}, "on_each_pair's_order": {"agree": 3, "disagree": 0}, "mean_difference": 0.113, "mean_absolute_difference_as_percent_of_the_mean_size": 10.2, "mean_absolute_difference_in_changes_between_members_as_percent_of_their_mean_size": 3.3}, "r²SCAN-D4 against ωB97M-V": {"on_each_member's_sign": {"agree": 3, "disagree": 0}, "on_each_pair's_order": {"agree": 3, "disagree": 0}, "mean_difference": 0.13, "mean_absolute_difference_as_percent_of_the_mean_size": 11.7, "mean_absolute_difference_in_changes_between_members_as_percent_of_their_mean_size": 5.7}, "B2GP-PLYP-D3(BJ) against ωB97M-V": {"on_each_member's_sign": {"agree": 3, "disagree": 0}, "on_each_pair's_order": {"agree": 3, "disagree": 0}, "mean_difference": 0.0633, "mean_absolute_difference_as_percent_of_the_mean_size": 5.7, "mean_absolute_difference_in_changes_between_members_as_percent_of_their_mean_size": 4.0}, "CCSD(T) against ωB97M-V": {"on_each_member's_sign": {"agree": 3, "disagree": 0}, "on_each_pair's_order": {"agree": 3, "disagree": 0}, "mean_difference": 0.0133, "mean_absolute_difference_as_percent_of_the_mean_size": 1.8, "mean_absolute_difference_in_changes_between_members_as_percent_of_their_mean_size": 2.0}}}]}